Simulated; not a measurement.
{"formula": "VCrRh", "space_group": "P4/nmm", "property": "electric field gradients and quadrupole couplings", "method": {"name": "r²SCAN", "program": "dft", "known_error": "In our tests on 74 crystals, none a known magnet or with a U, 83 quadrupole couplings lay typically 10% from the measured ones, but small ones can be far off, and in four salts with nearly degenerate d orbitals Fe's Mössbauer splittings were mostly 1.6 to 3 times too large."}, "notes": ["The gradients are for atoms at rest. Vzz is the tensor's principal value of largest size. A coupling is the size of eQVzz/h, for the isotope's tabulated quadrupole moment Q (Stone, IAEA, INDC(NDS)-0833, 2021).", "The gradients are those of the magnetic state, whose order, uneven filling of the orbitals or slight distortion can give a site a gradient or an asymmetry that the structure's symmetry forbids. Where it makes a site's atoms differ, the largest is given. An NQR line leaves out the hyperfine field of that order, which would split it.", "The remaining notes are on the crystal's structure and ground state.", "r²SCAN puts the magnetic metals Cr, Fe and Co too low in energy beside many of their compounds, so one that has been made can seem unstable, most of all where that element is among its competing phases.", "r²SCAN can give a metal moments that are too large, or that the real one lacks, and can choose the wrong order."], "caution": "Some of these results are doubtful; see the notes after them.", "values": {"sites": {"V": {"Vzz_1e21_V_per_m2": 0.86, "asymmetry": 0.0, "Vzz_axis": "along c", "isotope": "51V", "quadrupole_coupling_size_MHz": 1.08, "highest_NQR_line_MHz": 0.231}, "Cr": {"Vzz_1e21_V_per_m2": 0.83, "asymmetry": 0.0, "isotope": "53Cr", "quadrupole_coupling_size_MHz": 3.02, "highest_NQR_line_MHz": 1.51}, "Rh": {"Vzz_1e21_V_per_m2": -2.4, "asymmetry": 0.0}}}, "structure": {"origin_choice": 2, "cell": {"a": 2.937, "c": 9.267}, "sites": [["V", "2c", 0.25, 0.25, 0.242], ["Cr", "2c", 0.25, 0.25, 0.923], ["Rh", "2c", 0.25, 0.25, 0.6092]], "relaxed_in": "r²SCAN", "starting_structure": "a calculated one from the Alexandria database"}, "ground_state": {"method": "r²SCAN", "program": "dft", "energy_above_hull_meV_per_atom": 100, "magnetic_order": "antiferromagnetic"}, "notes_on_the_results": {"notes": ["By Löwdin's projections, V's d orbitals hold 3.85 electrons, and dxy + dx²−y² − (dxz + dyz)/2 − dz² is +0.03, with z along the axis of Vzz. These counts move charge from anions to cations, so they compare only between sites with like neighbours, and to about 0.03 electron. A positive imbalance makes Vzz more positive, but uneven p orbitals, which aren't counted, often outweigh it.", "At Cr and Rh, a coarser mesh of k-points may change the gradient by up to a quarter, or by 0.04 × 10²¹ V/m² where it is small."]}, "run_times": {"this_property": ["r²SCAN single point with electric field gradients, 2 runs (12 atoms, spin-polarised): 22 s (576 k-points) and 39 s (1,156 k-points) on 16 vCPUs (AMD EPYC).", "r²SCAN single point (12 atoms, 576 k-points, spin-polarised): 28 s on 16 vCPUs (AMD EPYC).", "Together these used 24 vCPU-minutes."]}}